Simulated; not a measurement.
{"formula": "Ce2GeTaN5", "space_group": "Cmc2_1", "property": "band gap", "method": {"name": "HSE06, without phonons or spin–orbit coupling", "program": "dft", "known_error": "In our tests HSE06 gave no result for about one crystal in 500."}, "notes": ["The remaining notes are on the crystal's structure and ground state.", "r²SCAN leaves the 4f electron of trivalent Ce at the Fermi level, which can make an insulator a metal. A partly filled 4f shell has several states in r²SCAN, and a calculation can end in one that is up to 0.1 eV per atom above the lowest.", "r²SCAN can give a metal moments that are too large, or that the real one lacks, and can choose the wrong order."], "caution": "The crystal's structure or ground state is in some doubt; see the notes after the results.", "values": {"band_gap_eV": null}, "structure": {"cell": {"a": 3.207, "b": 13.855, "c": 10.479}, "sites": [["Ce", "4a", 0, 0.1211, 0], ["Ce", "4a", 0, 0.1342, 0.4405], ["Ge", "4a", 0, 0.4947, 0.2433], ["Ta", "4a", 0, 0.2274, 0.7141], ["N", "4a", 0, 0.059, 0.6791], ["N", "4a", 0, 0.283, 0.0792], ["N", "4a", 0, 0.2932, 0.346], ["N", "4a", 0, 0.3694, 0.7076], ["N", "4a", 0, 0.4996, 0.9205]], "relaxed_in": "r²SCAN", "starting_structure": "a calculated one from the Alexandria database"}, "ground_state": {"method": "r²SCAN", "program": "dft", "energy_above_hull_meV_per_atom": 55, "band_gap_eV": 0.0, "magnetic_order": "ferrimagnetic", "kind_of_order_is_decided_in_this_method": false}, "notes_on_the_results": {"notes": ["HSE06 gave no result. The run of HSE06 didn't finish.", "The remaining notes are on the crystal's structure and ground state.", "The magnetic order is undecided, since the lowest states are too close to rank with confidence."]}, "run_times": {"this_property": ["HSE06 single point with band energies, 2 runs (18 atoms, 80 k-points, bands at 8 k-points, spin-polarised): 1.7 to 4.9 h each on 16 vCPUs (Intel Xeon).", "PBEsol+U single point, 2 runs (18 atoms, 15 k-points, spin-polarised): 65 to 75 s each on 4 vCPUs (Intel Xeon).", "PBEsol+U search for the lowest filling of the orbitals (18 atoms, 15 k-points, spin-polarised, light settings): 10 min on 4 vCPUs (Intel Xeon).", "HSE06 single point with band energies, unfinished (18 atoms, 80 k-points, bands at 7 k-points, spin-polarised): 5.0 h on 16 vCPUs (Intel Xeon).", "Together these used 187 vCPU-hours."]}}